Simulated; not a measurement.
{"material": "amorphous SiO₂/largely crystalline HfO₂ with an oxide layer of 75% Ce and 25% V", "family": "dipole layers between amorphous silica and largely crystalline hafnia", "design": {"dopant": "V", "codopant": "Ce", "share": 75}, "added_cations_1e14_per_cm2": {"Ce": 5.44, "V": 1.81}, "method": "Learned potentials made this structure. NEP89 quenched the two films, and PET-MAD relaxed them, and then, with every mass set to 25 u, melted the middle of the stack at 5000 K, held it at 3200 K for 4.5 ps, cooled it to 1400 K in 9 ps and then to 100 K, and relaxed it. r²SCAN at 500 eV (PAW, Γ point, dipole correction) then relaxed it for up to 12 steps, towards 0.12 eV/Å. Atoms tagged 0 stayed where the potentials put them, and those tagged 2 moved as one body. The undoped stacks' and crystalline oxides' values were calculated beforehand in the DFT code, with the same PAW files. A threshold shift is the vacuum step of a blank, which is the same stack with a layer of HfO₂, less this stack's.", "check_against_measurements": "This method missed its check: for six elements, differences between mean shifts were 0.32 V off, where 0.25 was allowed and predicting no change gives 0.44. That supports a large change's direction, and not its size. The other quantities are unchecked. No measured shift was compared for Ce. No measured shift was compared for V.", "limits": "There is no silicon channel, gate metal or fixed charge, and the layer was put at the interface by hand. The potentials have no explicit long-range electrostatics. PET-MAD's energies favour large dipoles more than r²SCAN's do, so it probably exaggerates differences between layers. The slab's free faces can set its gap. The melt's height is fixed by an assumed volume for each oxide, which the added thickness mostly repeats.", "note": "This is one small glass. Its step scatters from glass to glass by 0.6 to 1.2 V, depending on the layer, so only the mean of many is a prediction. A state's shares are as the DFT code divides it among the atoms, and another division would give other shares.", "zero_of_the_shifts": "The blank only adds HfO₂ to HfO₂, which should shift nothing, yet its vacuum step lies 0.26 ± 0.05 V from that of the stack with no layer, for an unknown cause. So the zero of these shifts is unsure by about that much, and those from the blank were mostly more negative than the measured ones.", "threshold_shift_of_all_cells_V": {"mean": -0.461, "standard_error": 0.061, "cells": 122, "mean_from_the_stack_with_no_layer": -0.198}, "r2SCAN": {"vacuum_step_hafnia_less_silica_eV": -0.359, "slab_gap_eV": 0.802, "highest_filled_state_shares": {"O": 0.96, "Si": 0.0, "Hf": 0.04, "Ce": 0.0, "V": 0.0}, "lowest_empty_state_shares": {"O": 0.02, "Si": 0.0, "Hf": 0.0, "Ce": 0.98, "V": 0.0}, "threshold_shift_V": -1.64, "largest_force_left_eV_per_angstrom": 0.117, "dopants": {"Ce": {"effective_coordination_number": 4.3, "oxygen_bond_angstrom": 2.179, "share_of_its_oxygens_on_Si": 0.32, "share_of_its_oxygens_on_Hf": 0.55}, "V": {"effective_coordination_number": 3.75, "oxygen_bond_angstrom": 1.712, "share_of_its_oxygens_on_Si": 0.25, "share_of_its_oxygens_on_Hf": 0.62}}, "Si_O_Si_bridges": 44, "oxygens_on_one_Si": 9, "O_O_bonds": 0}, "HSE06_on_that_structure": {"vacuum_step_hafnia_less_silica_eV": -0.317, "slab_gap_eV": 2.25}, "structure_from_the_learned_potentials": {"cell_angstrom": [10.5, 10.5, 30.0], "elements": "O O O O Si O O Si O O O Si O O Si O O Si O O O O O O O O O O Si O Si O Si O O Si O Si O O O O Si O Si O O Si O O Si Si Si O O Si O O O O O Si Si O Si Si O Si Si Si O O O O O O O O O O O Hf Hf O Hf Hf O O O O O O O O O O O O O Hf O Hf O Hf O O O Hf O O O O Hf O O O O O Hf O Hf O Hf Hf Hf Hf Hf Hf Hf Hf O O O Hf Hf O O Hf O O O Hf O Hf O Ce Ce O O O O Ce Ce O O O O O O O Ce O O O Ce V O V O", "tags": "1011110101001111001100110100100110001000100101010101011100000001010010011121111122212121112221212222221212111222111122121121111121221222222211121111111111111111111111111", "positions_angstrom": [[1.304, 1.767, 10.244], [8.316, 8.392, 5.672], [4.144, 3.49, 11.819], [1.252, 7.599, 13.696], [1.086, 1.858, 13.278], [0.417, 5.634, 12.044], [6.318, 6.711, 5.493], [2.693, 2.514, 10.948], [1.421, 1.264, 5.747], [5.819, 0.529, 11.006], [6.534, 1.057, 6.172], [5.37, 5.598, 6.185], [3.768, 9.615, 10.36], [4.361, 5.369, 9.967], [8.596, 7.553, 11.043], [0.179, 3.005, 12.571], [9.181, 1.003, 5.813], [1.27, 0.757, 9.044], [4.568, 1.878, 18.586], [2.06, 9.241, 19.367], [0.269, 9.429, 5.948], [5.67, 9.144, 5.98], [7.353, 7.192, 12.026], [3.142, 7.536, 8.982], [2.613, 5.385, 7.788], [6.484, 4.667, 11.634], [7.86, 4.992, 8.349], [8.038, 2.604, 7.53], [4.835, 4.87, 11.416], [3.978, 0.631, 5.948], [2.709, 4.539, 6.404], [9.037, 6.348, 10.095], [2.516, 8.649, 9.984], [3.137, 3.019, 6.701], [5.168, 0.045, 8.245], [8.206, 8.943, 8.572], [1.329, 9.669, 9.531], [0.126, 0.5, 6.331], [1.202, 4.577, 5.812], [2.591, 0.856, 8.117], [2.51, 1.76, 12.432], [9.595, 8.329, 7.993], [6.825, 8.054, 6.254], [4.89, 6.112, 12.587], [2.78, 1.459, 6.616], [3.866, 1.779, 10.063], [8.992, 4.563, 6.01], [6.569, 5.948, 12.677], [10.44, 6.802, 6.019], [0.492, 0.359, 13.509], [10.389, 5.257, 6.492], [0.779, 7.21, 12.228], [3.793, 6.082, 8.629], [9.821, 8.0, 12.034], [9.739, 3.918, 10.331], [4.878, 5.089, 17.205], [3.939, 5.173, 5.516], [8.042, 10.459, 8.007], [7.034, 8.044, 7.883], [0.086, 0.824, 7.943], [4.993, 6.322, 7.585], [9.786, 8.22, 6.378], [7.77, 4.099, 7.0], [8.168, 8.843, 10.17], [9.235, 4.966, 9.219], [4.704, 0.353, 9.83], [6.305, 4.276, 6.341], [5.329, 0.082, 6.622], [0.437, 4.132, 11.429], [7.97, 1.132, 6.895], [10.423, 5.112, 8.127], [1.891, 7.74, 11.18], [4.6, 10.293, 20.788], [1.388, 2.289, 14.804], [5.791, 7.051, 24.453], [7.093, 7.053, 20.496], [2.586, 5.194, 19.765], [4.614, 3.758, 20.746], [4.648, 8.622, 18.815], [2.112, 1.593, 17.163], [8.553, 1.799, 22.69], [1.833, 8.796, 24.079], [4.42, 0.048, 22.98], [9.706, 8.582, 18.542], [9.667, 3.55, 22.98], [5.894, 5.346, 20.462], [5.832, 5.294, 22.497], [3.919, 8.562, 15.269], [7.107, 8.312, 18.187], [4.61, 6.982, 20.893], [8.233, 7.046, 24.505], [2.981, 0.047, 24.504], [3.304, 5.298, 22.691], [7.424, 2.098, 17.977], [0.54, 7.049, 24.451], [10.005, 3.601, 20.845], [5.791, 3.547, 24.454], [0.583, 8.796, 22.494], [2.981, 3.547, 24.507], [1.833, 5.297, 24.079], [8.232, 0.047, 24.503], [7.085, 8.796, 24.08], [9.673, 6.994, 20.758], [1.834, 1.795, 24.079], [4.948, 5.718, 18.704], [0.582, 5.298, 22.493], [7.587, 4.733, 19.286], [0.363, 8.742, 20.342], [2.321, 1.575, 20.026], [3.304, 1.798, 22.69], [8.555, 8.796, 22.69], [8.553, 5.298, 22.689], [8.395, 6.934, 18.976], [10.27, 5.999, 18.486], [1.021, 5.587, 15.939], [9.39, 7.167, 15.4], [8.232, 3.549, 24.507], [5.831, 1.789, 22.497], [3.534, 0.137, 19.166], [0.581, 1.788, 22.495], [8.315, 10.38, 18.082], [4.08, 1.063, 14.746], [7.084, 1.795, 24.081], [6.09, 8.89, 20.334], [5.353, 8.682, 16.828], [0.61, 5.294, 20.259], [3.244, 3.293, 19.289], [0.278, 1.852, 20.124], [4.418, 3.548, 22.983], [3.164, 7.172, 19.423], [2.981, 7.047, 24.504], [5.832, 8.795, 22.497], [7.415, 10.226, 19.871], [9.67, 0.048, 22.978], [7.084, 5.297, 24.081], [3.304, 8.797, 22.69], [0.541, 3.549, 24.449], [4.419, 7.049, 22.98], [5.791, 0.048, 24.453], [0.54, 0.048, 24.451], [9.814, 1.114, 18.564], [0.564, 7.191, 16.994], [1.613, 7.15, 20.657], [9.67, 7.048, 22.978], [6.398, 2.051, 14.355], [3.164, 6.601, 14.752], [5.395, 1.703, 16.517], [2.441, 7.146, 17.538], [6.921, 8.121, 15.378], [3.579, 4.077, 17.293], [3.995, 10.284, 17.146], [1.194, 3.557, 16.576], [2.363, 0.125, 15.679], [8.956, 10.222, 16.007], [1.949, 3.989, 10.839], [6.12, 4.033, 16.87], [0.874, 8.981, 16.008], [10.147, 0.029, 20.894], [4.984, 6.4, 16.276], [3.197, 4.75, 14.596], [9.754, 9.317, 14.49], [7.759, 6.042, 17.074], [9.167, 3.759, 16.998], [6.49, 10.41, 16.851], [5.205, 1.638, 12.864], [7.75, 6.684, 15.511], [1.112, 3.499, 18.877], [7.73, 3.74, 17.775], [7.184, 5.653, 14.14]]}, "structure_after_r2SCAN": {"cell_angstrom": [10.5, 10.5, 30.0], "elements": "O O O O Si O O Si O O O Si O O Si O O Si O O O O O O O O O O Si O Si O Si O O Si O Si O O O O Si O Si O O Si O O Si Si Si O O Si O O O O O Si Si O Si Si O Si Si Si O O O O O O O O O O O Hf Hf O Hf Hf O O O O O O O O O O O O O Hf O Hf O Hf O O O Hf O O O O Hf O O O O O Hf O Hf O Hf Hf Hf Hf Hf Hf Hf Hf O O O Hf Hf O O Hf O O O Hf O Hf O Ce Ce O O O O Ce Ce O O O O O O O Ce O O O Ce V O V O", "tags": "1011110101001111001100110100100110001000100101010101011100000001010010011121111122212121112221212222221212111222111122121121111121221222222211121111111111111111111111111", "positions_angstrom": [[1.349, 1.761, 10.245], [8.316, 8.392, 5.672], [4.221, 3.454, 11.727], [1.347, 7.542, 13.623], [1.134, 1.73, 13.188], [0.442, 5.58, 12.03], [6.318, 6.711, 5.493], [2.765, 2.514, 10.928], [1.421, 1.264, 5.747], [5.85, 0.475, 10.97], [6.534, 1.057, 6.172], [5.37, 5.598, 6.185], [3.762, 9.607, 10.358], [4.364, 5.379, 9.955], [8.629, 7.55, 11.026], [0.238, 2.935, 12.544], [9.181, 1.003, 5.813], [1.27, 0.757, 9.044], [4.782, 1.728, 18.465], [2.248, 9.1, 19.214], [0.269, 9.429, 5.948], [5.67, 9.144, 5.98], [7.403, 7.18, 12.016], [3.166, 7.558, 8.928], [2.613, 5.385, 7.788], [6.57, 4.657, 11.477], [7.86, 4.992, 8.349], [8.038, 2.604, 7.53], [4.915, 4.836, 11.354], [3.978, 0.631, 5.948], [2.709, 4.539, 6.404], [9.06, 6.349, 10.077], [2.52, 8.641, 9.946], [3.137, 3.019, 6.701], [5.168, 0.045, 8.245], [8.206, 8.943, 8.572], [1.329, 9.664, 9.518], [0.126, 0.5, 6.331], [1.202, 4.577, 5.812], [2.591, 0.856, 8.117], [2.594, 1.739, 12.399], [9.595, 8.329, 7.993], [6.825, 8.054, 6.254], [4.994, 6.038, 12.551], [2.78, 1.459, 6.616], [3.909, 1.76, 10.021], [8.992, 4.563, 6.01], [6.669, 5.87, 12.596], [10.44, 6.802, 6.019], [0.552, 0.217, 13.26], [10.389, 5.257, 6.492], [0.832, 7.149, 12.174], [3.793, 6.082, 8.629], [9.883, 7.961, 11.993], [9.749, 3.902, 10.32], [5.06, 4.938, 17.052], [3.939, 5.173, 5.516], [8.042, 10.459, 8.007], [7.034, 8.044, 7.883], [0.086, 0.824, 7.943], [4.993, 6.322, 7.585], [9.786, 8.22, 6.378], [7.77, 4.099, 7.0], [8.185, 8.847, 10.172], [9.235, 4.966, 9.219], [4.711, 0.327, 9.816], [6.305, 4.276, 6.341], [5.329, 0.082, 6.622], [0.468, 4.078, 11.406], [7.97, 1.132, 6.895], [10.423, 5.112, 8.127], [1.908, 7.67, 11.096], [4.788, 10.117, 20.632], [1.415, 2.039, 14.743], [5.988, 6.881, 24.292], [7.289, 6.886, 20.324], [2.755, 5.029, 19.589], [4.801, 3.602, 20.586], [4.843, 8.445, 18.652], [2.392, 1.445, 17.026], [8.75, 1.63, 22.53], [2.03, 8.627, 23.918], [4.617, -0.122, 22.819], [9.902, 8.415, 18.374], [9.864, 3.38, 22.819], [6.096, 5.179, 20.317], [6.028, 5.125, 22.336], [4.082, 8.471, 15.162], [7.312, 8.166, 18.01], [4.804, 6.808, 20.723], [8.43, 6.876, 24.344], [3.178, -0.122, 24.343], [3.501, 5.128, 22.53], [7.607, 1.944, 17.815], [0.737, 6.88, 24.29], [10.195, 3.44, 20.677], [5.988, 3.377, 24.294], [0.78, 8.626, 22.333], [3.178, 3.377, 24.346], [2.03, 5.127, 23.918], [8.429, -0.123, 24.342], [7.282, 8.627, 23.919], [9.871, 6.826, 20.589], [2.03, 1.626, 23.918], [5.133, 5.538, 18.556], [0.778, 5.128, 22.332], [7.775, 4.558, 19.114], [0.559, 8.579, 20.19], [2.512, 1.43, 19.87], [3.501, 1.629, 22.53], [8.752, 8.627, 22.529], [8.75, 5.129, 22.528], [8.583, 6.785, 18.81], [10.45, 5.828, 18.319], [1.221, 5.422, 15.784], [9.576, 7.012, 15.243], [8.429, 3.379, 24.346], [6.028, 1.62, 22.336], [3.716, -0.023, 19.038], [0.778, 1.619, 22.334], [8.496, 10.235, 17.945], [4.247, 0.931, 14.624], [7.281, 1.626, 23.92], [6.277, 8.716, 20.187], [5.536, 8.542, 16.674], [0.783, 5.144, 20.114], [3.447, 3.141, 19.147], [0.462, 1.686, 19.99], [4.615, 3.379, 22.822], [3.358, 6.997, 19.258], [3.178, 6.877, 24.344], [6.029, 8.626, 22.336], [7.59, 10.066, 19.722], [9.867, -0.121, 22.817], [7.281, 5.128, 23.92], [3.501, 8.628, 22.529], [0.738, 3.38, 24.288], [4.616, 6.88, 22.819], [5.988, -0.121, 24.292], [0.737, -0.122, 24.29], [9.998, 0.973, 18.415], [0.727, 7.024, 16.852], [1.813, 6.988, 20.49], [9.866, 6.878, 22.817], [6.492, 2.041, 14.255], [3.267, 6.403, 14.683], [5.55, 1.584, 16.414], [2.607, 6.997, 17.372], [7.108, 7.957, 15.21], [3.77, 3.917, 17.14], [4.21, 10.151, 17.029], [1.367, 3.373, 16.477], [2.578, -0.115, 15.57], [9.146, 10.12, 15.884], [1.987, 3.974, 10.82], [6.302, 3.883, 16.72], [1.017, 8.848, 15.895], [10.339, -0.14, 20.728], [5.147, 6.261, 16.139], [3.442, 4.555, 14.456], [9.907, 9.182, 14.371], [7.933, 5.889, 16.915], [9.358, 3.61, 16.819], [6.672, 10.279, 16.682], [5.268, 1.583, 12.814], [7.938, 6.521, 15.357], [1.294, 3.327, 18.707], [7.922, 3.585, 17.608], [7.347, 5.472, 14.002]]}, "run_times": ["melt and quench of 2 cells with the learned potential PET-MAD, 64 runs (169 atoms): 2,076 to 7,426 s each on 4 vCPUs (AMD EPYC, Intel Xeon).", "r²SCAN relaxation, 126 runs (169 atoms): 527 to 4,284 s each on 16 vCPUs (AMD EPYC, Intel Xeon).", "HSE06 single point, 4 runs (169 atoms): 1,064 to 1,341 s each on 16 vCPUs (AMD EPYC, Intel Xeon).", "r²SCAN relaxation, with no result as it passed its time limit: 21,604 s on 16 vCPUs (Intel Xeon)."]}